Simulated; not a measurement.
{"formula": "Ag2AuF6", "space_group": "P2_1/c", "property": "orbital make-up of the electronic states", "method": {"name": "r²SCAN, with Löwdin's projections of the states", "program": "our DFT code", "known_error": "In our tests on 61 crystals, our DFT code and VASP agreed within 0.05 eV on a centre and 1 point on a share nine times in ten, but another choice of orbitals often changes a share by 10 to 60% of itself, and typically moves a centre by 0.1 eV, or by 0.3 for an early metal's d and 0.7 for a metal's p."}, "notes": ["Our DFT code projects the states on free atoms' orbitals, made orthogonal by Löwdin's method, and our own script averages over energy, so counts and shares are approximate.", "A shell's centre is the mean energy of the middle 80% of its filled states, over all its element's atoms, and its marks are the means around their 10% and 90% points. Its count includes its share of the bonds, so a formally empty shell has one too.", "What a shell has below the lowest energy that is counted, as in the 2s bands of N, O and F, is left out, so its count can be short.", "Energies are from the Fermi level, and states are counted down to −12 eV. A shell may have gaps between its marks, so its centre is a mean and needn't be a level. Weight in a distant band can pull a mark far out, and the centre too.", "Densities of states are of both spins, and are converged to about 5%, except beside narrow peaks and in dips. Those at the Fermi level are averaged over about 0.1 eV, so beside a steep edge they take in its tail.", "The rest of the states lies in shells that aren't named, such as most elements' outer s, or in no orbital, as between the atoms. Most metals' empty p shells aren't projected on, so their neighbours' counts and shares take in part of that weight.", "These states are calculated without spin–orbit coupling, which would split Au 5d.", "The remaining notes are on the crystal's structure and ground state.", "Without a U, r²SCAN can turn an insulating oxide or halide with moments into a metal.", "r²SCAN can give a metal moments that are too large, or that the real one lacks, and can choose the wrong order."], "caution": "The crystal's structure or ground state is in some doubt; see the notes after the results.", "values": {"filled_shells": {"Ag 4d": {"electrons_per_atom": 9.6, "centre_eV": -2.02, "lower_mark_eV": -4.5, "upper_mark_eV": -0.9}, "Au 5d": {"electrons_per_atom": 8.7, "centre_eV": -4.23, "lower_mark_eV": -7.3, "upper_mark_eV": -2.0}, "F 2p": {"electrons_per_atom": 5.6, "centre_eV": -4.25, "lower_mark_eV": -6.5, "upper_mark_eV": -1.7}}, "states_at_the_fermi_level_per_eV_per_atom": 0.15, "mean_states_per_eV_per_atom_in_ranges_from_the_fermi_level": {"−1.5 to 0 eV": 0.65, "−0.3 to 0 eV": 0.14, "0 to 0.3 eV": 0.35, "0 to 1.5 eV": 0.22}, "shares_at_the_fermi_level_percent": {"Ag 4d": 61, "F 2p": 34, "Au 5d": 4, "the rest": 2}, "states_at_the_fermi_level_per_eV_per_atom_of_its_element": {"Ag 4d": 0.4, "Au 5d": 0.047, "F 2p": 0.075}}, "structure": {"cell": {"a": 6.585, "b": 6.96, "c": 6.498, "beta": 114.92}, "sites": [["Ag", "4e", 0.3605, 0.0683, 0.6674], ["Au", "2a", 0, 0, 0], ["F", "4e", 0.0001, 0.2212, 0.4792], ["F", "4e", 0.2704, 0.5222, 0.4498], ["F", "4e", 0.42, 0.1545, 0.3769]], "relaxed_in": "r²SCAN", "starting_structure": "a calculated one from the Alexandria database"}, "ground_state": {"method": "r²SCAN", "program": "our DFT code", "energy_above_hull_meV_per_atom": 62, "magnetic_order": "ferromagnetic", "kind_of_order_is_decided_in_this_method": false}, "notes_on_the_results": {"notes": ["Within 1.5 eV of the Fermi level the density of states, per eV and atom and averaged over about 0.1 eV, is highest (1.18) at the lower end of that range. Unaveraged, it is under 0.002, as in a gap or a very light band, from about +0.36 to +1.01 eV.", "The remaining notes are on the crystal's structure and ground state.", "The magnetic order is undecided, since the lowest states are too close to rank with confidence."]}, "run_times": {"this_property": ["Our DFT code, r²SCAN single point with density of states (18 atoms, 180 k-points, 1,210-point k-mesh for the density of states, spin-polarised): 2.3 min on 16 vCPUs (AMD EPYC)."]}}